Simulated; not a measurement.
{"formula": "CuC3NH4I", "space_group": "P-1", "property": "electric field gradients and quadrupole couplings", "method": {"name": "r²SCAN+rVV10", "program": "dft", "known_error": "In our tests on 74 crystals, 83 quadrupole couplings of various elements lay typically 10% from the measured ones, and within 25% four times in five, though small ones can be far off."}, "notes": ["The gradients are for atoms at rest. Vzz is the tensor's principal value of largest size. A coupling is the size of eQVzz/h, for the isotope's tabulated quadrupole moment Q (Stone, IAEA, INDC(NDS)-0833, 2021). A site's number counts its element's sites in the structure's order.", "Spin–orbit coupling is left out, which can move the gradients at and beside I. In our tests it moved some heavy elements' by next to nothing, and Bi's in Bi₂Se₃ by over half.", "Our tests had no ²H, and no ¹⁴N in a molecule. Where water or a CH₃, NH₃ or NH₄ group turns, a measured coupling is an average, and can be far smaller.", "The remaining notes are on the crystal's structure and ground state.", "Another structure of this formula may hold other molecules, as an isomer does, and then isn't a form of the same compound.", "r²SCAN binds monovalent Cu in halides too weakly against divalent Cu and the metal, by 0.3 to 0.5 eV for each Cu atom in our tests against measurement. So it makes the real CuCl, CuBr and CuI unstable, and halides with less Cu too stable.", "r²SCAN+rVV10 puts Cu's and Ag's filled d levels too high, so such a compound's gap is typically 0.6 to 1.1 eV too narrow, and can close."], "caution": "Some of these results are doubtful; see the notes after them.", "structure": {"cell": {"a": 4.204, "b": 7.983, "c": 8.173, "alpha": 111.43, "beta": 102.87, "gamma": 93.07}, "sites": [["N", "2i", 0.1155, 0.1502, 0.1651], ["H", "2i", 0.1502, -0.0078, 0.7299], ["H", "2i", 0.2705, 0.4176, 0.032], ["H", "2i", 0.3819, 0.6455, 0.8532], ["H", "2i", 0.5077, 0.2731, 0.9037], ["Cu", "2i", 0.2769, 0.3587, 0.404], ["C", "2i", 0.0817, 0.9958, 0.8513], ["C", "2i", 0.1998, 0.1461, 0.0137], ["C", "2i", 0.4131, 0.3055, 0.0239], ["I", "2i", 0.1716, 0.6832, 0.407]], "relaxed_in": "r²SCAN+rVV10", "starting_structure": "a measured one from the Crystallography Open Database"}, "values": {"sites": {"N": {"Vzz_1e21_V_per_m2": -6.75, "asymmetry": 0.32, "isotope": "14N", "quadrupole_coupling_size_MHz": 3.34, "highest_NQR_line_MHz": 2.77}, "H1": {"Vzz_1e21_V_per_m2": 2.74, "asymmetry": 0.09, "isotope": "2H", "quadrupole_coupling_size_MHz": 0.19, "highest_NQR_line_MHz": 0.146}, "H2": {"Vzz_1e21_V_per_m2": 2.77, "asymmetry": 0.04, "isotope": "2H", "quadrupole_coupling_size_MHz": 0.191, "highest_NQR_line_MHz": 0.145}, "H3": {"Vzz_1e21_V_per_m2": 2.71, "asymmetry": 0.04, "isotope": "2H", "quadrupole_coupling_size_MHz": 0.187, "highest_NQR_line_MHz": 0.142}, "H4": {"Vzz_1e21_V_per_m2": 2.75, "asymmetry": 0.05, "isotope": "2H", "quadrupole_coupling_size_MHz": 0.19, "highest_NQR_line_MHz": 0.145}, "Cu": {"Vzz_1e21_V_per_m2": -4.98, "asymmetry": 0.4, "Vzz_axis": "towards a neighbouring N", "isotope": "63Cu", "quadrupole_coupling_size_MHz": 26.5, "highest_NQR_line_MHz": 13.6}, "C1": {"Vzz_1e21_V_per_m2": 2.65, "asymmetry": 0.91}, "C2": {"Vzz_1e21_V_per_m2": 2.68, "asymmetry": 0.89}, "C3": {"Vzz_1e21_V_per_m2": 0.93, "asymmetry": 0.35}, "I": {"Vzz_1e21_V_per_m2": 25.9, "asymmetry": 0.63, "isotope": "127I", "quadrupole_coupling_size_MHz": 430, "highest_NQR_line_MHz": 121}}}, "ground_state": {"method": "r²SCAN+rVV10", "program": "dft", "energy_above_hull_meV_per_atom": 189, "magnetic_order": "none"}, "notes_on_the_results": {"notes": ["By Löwdin's projections, Cu's d orbitals hold 9.83 electrons, and dxy + dx²−y² − (dxz + dyz)/2 − dz² is +0.05, with z along the axis of Vzz. These counts move charge from anions to cations, so they compare only between sites with like neighbours, and to about 0.03 electron. A positive imbalance makes Vzz more positive, but uneven p orbitals, which aren't counted, often outweigh it.", "Where the asymmetry is near 1, Vzz's sign and axis say little.", "The remaining notes are on the crystal's structure and ground state.", "Its volume ends 6% smaller than in the measured structure from which it began. The calculation leaves out thermal and zero-point expansion.", "Another structure of this formula, a measured one (COD 7217320) in space group Pcca, lies 5 meV per atom below the crystal."]}, "run_times": {"this_property": ["r²SCAN+rVV10 single point with electric field gradients (20 atoms, 168 k-points): 18 s on 16 vCPUs (AMD EPYC).", "r²SCAN+rVV10 single point (20 atoms, 168 k-points): 26 s on 16 vCPUs (AMD EPYC).", "Together these used 12 vCPU-minutes."]}}